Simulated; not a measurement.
{"formula": "AgCuIn2Sn2S8", "space_group": "Imm2", "property": "Raman spectrum", "method": {"name": "harmonic modes at Γ, from force constants, Born charges and Raman tensors by perturbation theory in r²SCAN, with Placzek's formula for a powder's areas at 532 nm and 300 K, off resonance", "program": "The DFT code, with our own scripts for the modes, their symmetries and their areas", "known_error": "In our tests on 40 insulators, half of 110 measured Raman lines were met within 1.4%, and nine in ten within 7%; the line of largest area was the one that is measured strongest in 8 of 10 crystals (whose spectra we took from memory), and no efficiency was set against a measured one."}, "notes": ["Strongest means of largest area. Widths aren't calculated, and a narrow line may stand taller.", "Only a few kinds of bond are examined in naming a mode's motion, so it may also stretch others.", "Polar modes are given at their transverse frequencies, with only the Raman area that is scattered within about 15 cm⁻¹ of those. Their longitudinal and oblique waves scatter at other frequencies, and are left out of the lines, the total and the shares.", "Copper's filled 3d levels lie too high in r²SCAN, which often makes the gap far too narrow, so the electrons' response may be several times too large.", "Stability away from Γ wasn't calculated.", "The values leave out spin–orbit coupling.", "The remaining notes are on the crystal's structure and ground state.", "r²SCAN puts Cu's and Ag's filled d levels too high, so such a compound's gap is typically 0.6 to 1.1 eV too narrow, and can close."], "caution": "Some of these results are doubtful; see the notes after them.", "structure": {"cell": {"a": 7.56, "b": 7.547, "c": 10.67}, "sites": [["Ag", "2a", 0, 0, 0], ["Cu", "2b", 0, 0.5, 0.2332], ["In", "4d", 0, 0.2488, 0.6172], ["Sn", "4c", 0.25, 0, 0.3679], ["S", "4c", 0.2437, 0, 0.6101], ["S", "4c", 0.267, 0, 0.1305], ["S", "4d", 0, 0.2427, 0.3669], ["S", "4d", 0, 0.2672, 0.8636]], "relaxed_in": "r²SCAN", "starting_structure": "a calculated one from the Materials Project"}, "values": {"lines_allowed_by_symmetry": 39, "strongest_line_cm-1": 330, "strongest_line_percent_of_area": 18, "strongest_line_efficiency_1e-9_per_cm_per_sr": 6100, "total_efficiency_1e-9_per_cm_per_sr": 34000, "lines": [{"frequency_cm-1": 54, "symmetry": "B2", "area_percent_of_strongest": 2, "kinetic_energy_and_motion": "In 67%, Sn 19%"}, {"frequency_cm-1": 58, "symmetry": "A2", "area_percent_of_strongest": "<1", "kinetic_energy_and_motion": "In 50%, Sn 36%"}, {"frequency_cm-1": 61, "symmetry": "B1", "area_percent_of_strongest": "<1", "kinetic_energy_and_motion": "Sn 60%, In 24%, S 16%"}, {"frequency_cm-1": 64, "symmetry": "B2", "area_percent_of_strongest": 13, "kinetic_energy_and_motion": "Cu 40%, Ag 26%, In 26%"}, {"frequency_cm-1": 71, "symmetry": "B2", "area_percent_of_strongest": 59, "kinetic_energy_and_motion": "Ag 49%, Cu 47%"}, {"frequency_cm-1": 72, "symmetry": "A1", "area_percent_of_strongest": "<1", "kinetic_energy_and_motion": "Ag 58%, In 16%"}, {"frequency_cm-1": 78, "symmetry": "B1", "area_percent_of_strongest": 3, "kinetic_energy_and_motion": "Ag 60%, Sn 29%"}, {"frequency_cm-1": 86, "symmetry": "A1", "area_percent_of_strongest": 78, "kinetic_energy_and_motion": "Cu 78%"}, {"frequency_cm-1": 91, "symmetry": "A1", "area_percent_of_strongest": "<1", "kinetic_energy_and_motion": "In 56%, Sn 37%"}, {"frequency_cm-1": 92, "symmetry": "A2", "area_percent_of_strongest": "<1", "kinetic_energy_and_motion": "Sn 56%, In 38%"}, {"frequency_cm-1": 99, "symmetry": "B1", "area_percent_of_strongest": 22, "kinetic_energy_and_motion": "Cu 72%"}, {"frequency_cm-1": 144, "symmetry": "B2", "area_percent_of_strongest": 4, "kinetic_energy_and_motion": "In 50%, Sn 18%, S 18%"}, {"frequency_cm-1": 154, "symmetry": "A1", "area_percent_of_strongest": 7, "kinetic_energy_and_motion": "In 38%, Sn 28%"}, {"frequency_cm-1": 164, "symmetry": "B1", "area_percent_of_strongest": 6, "kinetic_energy_and_motion": "Sn 35%, In 26%, Cu 16%"}, {"frequency_cm-1": 184, "symmetry": "B2", "area_percent_of_strongest": 2, "kinetic_energy_and_motion": "S 100%"}, {"frequency_cm-1": 187, "symmetry": "A2", "area_percent_of_strongest": "<1", "kinetic_energy_and_motion": "S 100%"}, {"frequency_cm-1": 189, "symmetry": "B1", "area_percent_of_strongest": 2, "kinetic_energy_and_motion": "S 100%"}, {"frequency_cm-1": 198, "symmetry": "A1", "area_percent_of_strongest": "<1", "kinetic_energy_and_motion": "Sn 46%, In 44%"}, {"frequency_cm-1": 204, "symmetry": "A1", "area_percent_of_strongest": 4, "kinetic_energy_and_motion": "S 99%"}, {"frequency_cm-1": 204, "symmetry": "A2", "area_percent_of_strongest": 1, "kinetic_energy_and_motion": "S 100%"}, {"frequency_cm-1": 215, "symmetry": "B1", "area_percent_of_strongest": "<1", "kinetic_energy_and_motion": "S 73%, Sn 17%"}, {"frequency_cm-1": 227, "symmetry": "A1", "area_percent_of_strongest": 1, "kinetic_energy_and_motion": "S 68%, Sn 26%"}, {"frequency_cm-1": 228, "symmetry": "B2", "area_percent_of_strongest": "<1", "kinetic_energy_and_motion": "S 79%, Sn 16%"}, {"frequency_cm-1": 232, "symmetry": "A2", "area_percent_of_strongest": "<1", "kinetic_energy_and_motion": "S 86%"}, {"frequency_cm-1": 234, "symmetry": "B2", "area_percent_of_strongest": "<1", "kinetic_energy_and_motion": "S 80%, In 18%"}, {"frequency_cm-1": 241, "symmetry": "B2", "area_percent_of_strongest": 10, "kinetic_energy_and_motion": "S 93%"}, {"frequency_cm-1": 244, "symmetry": "B1", "area_percent_of_strongest": "<1", "kinetic_energy_and_motion": "S 84%"}, {"frequency_cm-1": 249, "symmetry": "A1", "area_percent_of_strongest": 10, "kinetic_energy_and_motion": "S 94%"}, {"frequency_cm-1": 254, "symmetry": "B1", "area_percent_of_strongest": 2, "kinetic_energy_and_motion": "S 94%"}, {"frequency_cm-1": 287, "symmetry": "A2", "area_percent_of_strongest": "<1", "kinetic_energy_and_motion": "S 94%"}, {"frequency_cm-1": 287, "symmetry": "A1", "area_percent_of_strongest": 59, "kinetic_energy_and_motion": "S 90%"}, {"frequency_cm-1": 289, "symmetry": "B2", "area_percent_of_strongest": 26, "kinetic_energy_and_motion": "S 89%"}, {"frequency_cm-1": 291, "symmetry": "A1", "area_percent_of_strongest": 17, "kinetic_energy_and_motion": "S 93%"}, {"frequency_cm-1": 292, "symmetry": "B1", "area_percent_of_strongest": 26, "kinetic_energy_and_motion": "S 91%"}, {"frequency_cm-1": 322, "symmetry": "B2", "area_percent_of_strongest": 10, "kinetic_energy_and_motion": "S 88%; stretches Ag–S"}, {"frequency_cm-1": 325, "symmetry": "A1", "area_percent_of_strongest": 17, "kinetic_energy_and_motion": "S 93%; stretches Ag–S"}, {"frequency_cm-1": 330, "symmetry": "A1", "area_percent_of_strongest": 100, "kinetic_energy_and_motion": "S 94%; stretches Cu–S"}, {"frequency_cm-1": 334, "symmetry": "B1", "area_percent_of_strongest": 17, "kinetic_energy_and_motion": "S 88%; stretches Ag–S"}, {"frequency_cm-1": 372, "symmetry": "A1", "area_percent_of_strongest": 65, "kinetic_energy_and_motion": "S 98%; stretches Ag–S"}], "optical_modes_by_where_symmetry_allows_them": {"Raman": "6A2", "Raman and infrared": "13A1 + 10B1 + 10B2"}, "mean_electronic_permittivity": 8.22}, "ground_state": {"method": "r²SCAN", "program": "dft", "energy_above_hull_meV_per_atom": 9, "magnetic_order": "none"}, "notes_on_the_results": {"notes": ["The line at 86 cm⁻¹ is 78% as strong as the strongest, so the calculation's error could make them change places.", "In the vibration at 330 cm⁻¹, with the largest move of an atom taken as 0.1 Å, the first-order changes of length include +0.05 to +0.10 Å for Cu–S (2.34 to 2.41 Å long, and changing most at 2.34), −0.03 to +0.05 Å for Ag–S (2.45 to 2.49 Å long, and changing most at 2.49), −0.06 to +0.02 Å for Sn–S (2.54 to 2.63 Å long, and changing most at 2.58) and −0.07 to +0.03 Å for In–S (2.59 to 2.67 Å long, and changing most at 2.63).", "For the three strongest lines, the sites with at least 15% of the kinetic energy are: S1 (59%) and S3 (17%) in the A1 line at 330 cm⁻¹; Cu (78%) in the A1 line at 86 cm⁻¹; S2 (64%) and S4 (34%) in the A1 line at 372 cm⁻¹. An element's sites are numbered in the structure's order.", "With a least direct gap of only 0.86 eV in r²SCAN, the Raman strengths are rough, and in our test a gap of 1.2 eV gave ZnO the wrong strongest line. They grow fast as a gap narrows, so any error in the gap shows in them, and a laser of 2.33 eV that is near the real gap, or above it, gives other strengths, by resonance."]}, "run_times": {"this_property": ["r²SCAN DFPT Γ-point phonons, permittivity and Born charges with their ground state (14 atoms, 72 k-points, 6×6×6 k-mesh for the density and further k-points of its own for the field's response): 4.6 min on 16 vCPUs (Intel Xeon).", "r²SCAN DFPT Raman tensors and χ⁽²⁾ with their ground state (14 atoms, 3×3×3 k-mesh, 8×8×8 k-mesh for the density and further k-points of its own for the field's response): 19 min on 16 vCPUs (Intel Xeon).", "Together these used 6.3 vCPU-hours."]}}